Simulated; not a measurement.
{"material": "amorphous Zr₅₈Hf₄₂ oxynitride with 20% N", "nominal_atomic_percent": {"Hf": 14.9, "N": 12.9, "O": 51.61, "Zr": 20.58}, "how_its_cells_were_made": "The learned potential PET-MAD-S 1.6 cooled 6 melts of about 99 atoms (starting temperature 4100 to 4500 K) at 91 to 280 K/ps, with its pressure corrected to DFT's, to 45% of their starting temperature, and then to 300 K in a few ps. VASP, in r²SCAN+rVV10 without spin, then relaxed each glass's atoms and volume at 0 K. Springs kept the hot anions from pairing. So fast a quench leaves more disorder than a real glass has, and the composition may really crystallise or unmix.", "cell": "Number 1 of 6. One cell's values scatter about the glass's.", "atoms_in_the_cell": {"Hf": 14, "N": 12, "O": 50, "Zr": 20}, "structure": {"method": "A learned potential's quench, last relaxed in r²SCAN+rVV10 by our DFT code.", "cubic_cell_side_angstrom": 10.68, "positions_angstrom": {"Hf": [[8.96, 8.82, 6.41], [2.27, 1.9, 8.32], [9.88, 5.7, 1.08], [1.03, 10.44, 3.15], [7.76, 0.42, 0.46], [10.46, 6.17, 8.08], [2.39, 2.23, 1.29], [6.03, 5.87, 4.4], [1.1, 4.4, 5.79], [3.65, 5.2, 9.81], [7.43, 4.31, 9.98], [0.32, 7.39, 3.71], [5.89, 9.3, 6.17], [3.65, 8.09, 4.02]], "N": [[4.26, 9.04, 7.55], [3.68, 3.27, 8.89], [2.97, 3.24, 2.99], [10.53, 5.22, 9.82], [1.07, 1.65, 10.07], [3.66, 1.48, 6.59], [7.63, 9.22, 4.86], [6.78, 2.45, 0.26], [1.98, 8.53, 2.9], [7.16, 10.6, 2.45], [0.84, 2.75, 7.11], [1.55, 0.5, 4.95]], "O": [[2.99, 0.52, 2.63], [5.76, 10.59, 0.28], [5.31, 1.53, 3.6], [9.66, 8.03, 8.39], [7.68, 2.72, 3.19], [2.45, 8.18, 5.73], [5.99, 4.17, 5.57], [8.43, 2.5, 6.14], [5.14, 7.38, 5.55], [9.89, 4.95, 6.64], [0.74, 1.47, 2.21], [7.92, 5.71, 8.39], [3.7, 6.39, 1.01], [8.89, 0.33, 9.3], [4.38, 1.91, 1.0], [6.24, 0.41, 8.71], [2.84, 7.16, 9.35], [7.82, 6.25, 0.29], [8.77, 3.05, 8.88], [3.62, 0.58, 9.32], [6.84, 7.1, 2.92], [9.36, 0.06, 6.76], [10.08, 9.24, 3.18], [9.47, 0.97, 3.98], [1.58, 5.95, 7.21], [5.53, 5.0, 10.44], [1.38, 10.55, 7.89], [1.28, 5.65, 4.12], [4.36, 9.92, 4.81], [8.22, 9.0, 0.38], [9.36, 1.55, 0.9], [4.4, 5.51, 7.77], [5.87, 4.87, 2.47], [10.33, 7.72, 5.58], [8.75, 4.0, 0.87], [5.83, 7.83, 10.13], [3.06, 3.85, 5.59], [7.23, 8.59, 7.6], [9.37, 6.83, 2.69], [0.68, 9.15, 0.11], [3.97, 6.13, 3.66], [6.57, 0.59, 6.16], [2.57, 4.15, 0.51], [1.03, 6.5, 1.56], [0.03, 3.21, 4.5], [6.39, 3.12, 8.13], [0.29, 4.02, 1.74], [3.54, 9.43, 0.53], [7.73, 6.03, 5.43], [4.93, 8.52, 2.44]], "Zr": [[7.79, 1.33, 7.77], [5.75, 6.67, 1.26], [8.11, 8.74, 2.9], [5.17, 1.91, 9.69], [4.54, 3.55, 6.93], [2.19, 7.99, 0.69], [7.43, 0.92, 4.32], [2.52, 5.14, 2.47], [10.27, 3.12, 10.21], [3.34, 1.81, 4.42], [10.52, 1.57, 5.79], [4.68, 9.54, 9.53], [2.82, 10.23, 6.44], [3.37, 7.15, 7.27], [4.88, 10.47, 2.09], [5.93, 2.93, 2.11], [0.16, 10.52, 9.51], [9.71, 2.63, 2.67], [7.88, 4.5, 6.66], [7.8, 7.76, 9.5]]}}, "density": {"method": "The volume that VASP's r²SCAN+rVV10 gave after the learned potential's quench.", "known_error": "It was 4% from the measured density (root mean square) in 45 oxide glasses and dense films.", "g_per_cm3": 7.21}, "thermal_conductivity": {"method": "Calculated by the harmonic theory of Allen and Feldman, in r²SCAN+rVV10 without spin, by our plane-wave PAW DFT code. That relaxed the cell's atoms again at its volume, to 0.003 eV/Å, and found its force constants by perturbation theory, at 500 eV and Γ. They were interpolated to 4×4×4 wavevectors, with the long-ranged forces of the Born charges. A mode's diffusivity sums its couplings to the others by the heat flux, and we gave that sum's delta function a Gaussian's standard deviation of 1.2 meV, which is four spacings of the lower half of the modes. The modes have Bose–Einstein statistics, and the structure is frozen at every temperature. Anharmonicity, the long free paths of sound waves, any electrons' heat and a film's interfaces are left out.", "known_error": "It usually reads low, and it failed its check on films. For about 55 bulk oxide glasses at room temperature, it gave a median 0.8 of the measured value, and 0.65 to 1.1 for eight in ten. About a quarter of those were measured as diffusivities, which we multiplied by our own heat capacities. For 19 oxide and nitride films the median was 0.8 too, but that range was 0.5 to 1.6, and it predicted the changes between one laboratory's films no better than assuming none. In–Zn and In–Ga–Zn oxides read 0.45 to 0.75, and no oxide of Hf or Zr could be checked. Other temperatures are nearly unchecked, and the cold values can be much lower still, as Si₃N₄'s was at 100 K.", "cautions": ["Some of these results are doubtful; see the notes after them."], "at_300_k_w_per_m_k": 0.908, "along_x_y_and_z_at_300_k_w_per_m_k": [0.888, 0.916, 0.921], "by_temperature_w_per_m_k": {"100 K": 0.455, "150 K": 0.627, "200 K": 0.753, "250 K": 0.844, "300 K": 0.908, "400 K": 0.988, "500 K": 1.03, "600 K": 1.06}, "notes_on_the_results": {"cautions": ["In this cell, some interpolated modes away from Γ are imaginary, and are left out."]}}, "dielectric_response": {"method": "Perturbation theory in r²SCAN+rVV10 by our DFT code, on a shifted 2×2×2 mesh, with the ions' part from the harmonic modes at Γ. One soft mode can dominate that part in a cell.", "known_error": "These weren't themselves checked against measurements. In 356 oxide cells both constants were a median 2% above those of a method in VASP, whose static constant erred by about 25% against measured oxides. That one was 1.6 to 1.8 times too high for five of nine films with much La or Zr, and only 0.4 to 0.6 of the four highest measured constants, those of Nb₂O₅, SrTa₂O₆, LaLuO₃ and a bismuth borate.", "electronic_dielectric_constant": 5.26, "static_dielectric_constant": 27.3, "mean_born_charges_e": {"Hf": 4.97, "N": -3.31, "O": -2.67, "Zr": 5.17}}, "notes_on_the_results": {"remarks": ["1 of the 6 melts showed Bragg peaks at first, and ended amorphous only when cooled again, faster."]}, "run_times": ["r²SCAN+rVV10 relaxation, perturbation theory with a field and Allen–Feldman sums in our DFT code (96 atoms): 617 s on 16 vCPUs (AMD EPYC)."]}